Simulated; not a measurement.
{"formula": "Rb2CuCl4", "space_group": "Cmce", "property": "magnetic order and moments", "units": {"net spin moment": "μB per formula unit", "spin moment of Cu": "μB"}, "notes": ["An atom's calculated moment is the spin within a sphere whose radius is about 0.4 of its shortest bond. That isn't what is measured: in an ionic crystal it leaves out part of the ion's spin, a tenth in one test. So no difference from a measured moment is worked out.", "The measured volume is a single paper's, mostly at room temperature, and other papers' can differ from it by 1 or 2%.", "A ground state's magnetic order is among collinear orders.", "A ground state's net spin moment is of the spins alone.", "A ground state's spin moment of Cu is of the spin within an atomic sphere.", "A hybrid's magnetic order is among a few collinear orders from r²SCAN's search.", "The starting structure is a measured one from the Crystallography Open Database, with 14 atoms in the primitive cell.", "The ground states with a U are in r²SCAN+U+rVV10 (U = 3 eV on Cu).", "Each ground state has the lowest of a few collinear magnetic orders, which needn't be the real crystal's.", "A method without structure_from relaxed the crystal itself. Its time sums all of its runs on this crystal, with any search of magnetic orders. A method with structure_from starts from that ground state, whose runs its time leaves out, and so does one with relaxed_again_from, which then relaxes the crystal by its own method. Runs on elements and free atoms, which many crystals share, are mostly left out too. Machines differ, so like runs' times can differ severalfold. K-points are counted before symmetry."], "calculated": {"the local density approximation": [{"method": "LDA", "program": "our DFT code", "qualified_as": {"magnetic order": "undecided", "net spin moment": "in its own antiferromagnetic order"}, "notes": ["The ground state's runs didn't search the filling of the open d or f shell, so a state of lower energy, perhaps with a gap, may have been missed."], "values": {"magnetic order": "antiferromagnetic", "net spin moment": 0.0, "spin moment of Cu": 0.19}, "volume_above_measured_percent": -14.0, "vCPU_hours": 3.7, "longest_run": "Our DFT code, LDA relaxation (28 atoms, 60 k-points, spin-polarised, 7 steps): 2.2 min on 16 vCPUs (Intel Xeon)", "notes_on_the_results": {"notes": ["Its relaxed structure has space group I4/mmm."]}}], "GGAs": [{"method": "AM05", "program": "VASP 6.6.1", "qualified_as": {"magnetic order": "undecided"}, "values": {"magnetic order": "ferromagnetic", "net spin moment": 1.0, "spin moment of Cu": 0.51}, "volume_above_measured_percent": 1.6}, {"method": "BLYP", "program": "our DFT code", "qualified_as": {"magnetic order": "undecided"}, "values": {"magnetic order": "ferromagnetic", "net spin moment": 1.0, "spin moment of Cu": 0.51}, "volume_above_measured_percent": 14.0, "vCPU_hours": 0.59, "longest_run": "Our DFT code, BLYP single point (28 atoms, 18 k-points, spin-polarised, light settings): 27 s on 4 vCPUs (Intel Xeon)"}, {"method": "PBE", "program": "our DFT code", "qualified_as": {"magnetic order": "undecided", "net spin moment": "in its own antiferromagnetic order"}, "values": {"magnetic order": "antiferromagnetic", "net spin moment": 0.0, "spin moment of Cu": 0.52}, "volume_above_measured_percent": 5.4, "vCPU_hours": 0.82, "longest_run": "Our DFT code, PBE single point with band energies (28 atoms, 48 k-points, bands at 57 k-points, spin-polarised): 38 s on 16 vCPUs (AMD EPYC)"}, {"method": "PBEsol", "program": "our DFT code", "qualified_as": {"net spin moment": "in its own antiferromagnetic order"}, "values": {"magnetic order": "antiferromagnetic", "net spin moment": 0.0, "spin moment of Cu": 0.44}, "volume_above_measured_percent": -4.7, "vCPU_hours": 1.7, "longest_run": "Our DFT code, PBEsol single point with band energies (28 atoms, 144 k-points, bands at 50 k-points, spin-polarised): 84 s on 16 vCPUs (AMD EPYC)"}, {"method": "revPBE", "program": "our DFT code", "qualified_as": {"magnetic order": "undecided"}, "values": {"magnetic order": "ferromagnetic", "net spin moment": 1.0, "spin moment of Cu": 0.52}, "volume_above_measured_percent": 16.6, "vCPU_hours": 0.85, "longest_run": "Our DFT code, revPBE single point (28 atoms, 24 k-points, spin-polarised, light settings): 49 s on 4 vCPUs (Intel Xeon)"}, {"method": "RPBE", "program": "our DFT code", "qualified_as": {"magnetic order": "undecided"}, "values": {"magnetic order": "ferromagnetic", "net spin moment": 1.0, "spin moment of Cu": 0.52}, "volume_above_measured_percent": 19.1, "vCPU_hours": 0.8, "longest_run": "Our DFT code, RPBE single point (14 atoms, 192 k-points, spin-polarised): 29 s on 16 vCPUs (Intel Xeon)"}], "GGAs with dispersion forces": [{"method": "BEEF-vdW", "program": "VASP 6.6.1", "qualified_as": {"magnetic order": "undecided"}, "values": {"magnetic order": "ferromagnetic", "net spin moment": 1.0, "spin moment of Cu": 0.51}, "volume_above_measured_percent": 8.6}, {"method": "optB86b-vdW", "program": "VASP 6.6.1", "qualified_as": {"net spin moment": "in its own antiferromagnetic order"}, "values": {"magnetic order": "antiferromagnetic", "net spin moment": 0.0, "spin moment of Cu": 0.43}, "volume_above_measured_percent": -3.8}, {"method": "optB88-vdW", "program": "VASP 6.6.1", "qualified_as": {"magnetic order": "undecided"}, "notes": ["The ground state's runs didn't search the filling of the open d or f shell, so a state of lower energy, perhaps with a gap, may have been missed."], "values": {"magnetic order": "ferromagnetic", "net spin moment": 0.99, "spin moment of Cu": 0.51}, "volume_above_measured_percent": -2.2}, {"method": "PBE+D3", "program": "our DFT code", "qualified_as": {"magnetic order": "undecided", "net spin moment": "in its own antiferromagnetic order"}, "values": {"magnetic order": "antiferromagnetic", "net spin moment": 0.0, "spin moment of Cu": 0.46}, "volume_above_measured_percent": -2.1, "vCPU_hours": 2.9, "longest_run": "Our DFT code, PBE+D3 single point with band energies (28 atoms, 96 k-points, bands at 70 k-points, spin-polarised): 3.0 min on 16 vCPUs (Intel Xeon)"}, {"method": "rev-vdW-DF2", "program": "VASP 6.6.1", "qualified_as": {"net spin moment": "in its own antiferromagnetic order"}, "values": {"magnetic order": "antiferromagnetic", "net spin moment": 0.0, "spin moment of Cu": 0.43}, "volume_above_measured_percent": -3.1}, {"method": "revPBE+D3", "program": "our DFT code", "qualified_as": {"magnetic order": "undecided", "net spin moment": "in its own antiferromagnetic order"}, "values": {"magnetic order": "antiferromagnetic", "net spin moment": 0.0, "spin moment of Cu": 0.53}, "volume_above_measured_percent": 0.0, "vCPU_hours": 1.1, "longest_run": "Our DFT code, revPBE+D3 single point with band energies (28 atoms, 60 k-points, bands at 71 k-points, spin-polarised): 59 s on 16 vCPUs (Intel Xeon)"}, {"method": "rVV10", "program": "VASP 6.6.1", "qualified_as": {"magnetic order": "undecided"}, "notes": ["The ground state's runs didn't search the filling of the open d or f shell, so a state of lower energy, perhaps with a gap, may have been missed."], "values": {"magnetic order": "ferromagnetic", "net spin moment": 1.0, "spin moment of Cu": 0.52}, "volume_above_measured_percent": -1.9}, {"method": "vdW-DF-cx", "program": "VASP 6.6.1", "qualified_as": {"net spin moment": "in its own antiferromagnetic order"}, "values": {"magnetic order": "antiferromagnetic", "net spin moment": 0.0, "spin moment of Cu": 0.43}, "volume_above_measured_percent": -3.7}, {"method": "vdW-DF2", "program": "VASP 6.6.1", "qualified_as": {"magnetic order": "undecided"}, "values": {"magnetic order": "ferromagnetic", "net spin moment": 1.0, "spin moment of Cu": 0.51}, "volume_above_measured_percent": 6.0}, {"method": "vdW-DF3-opt2", "program": "VASP 6.6.1", "qualified_as": {"net spin moment": "in its own antiferromagnetic order"}, "values": {"magnetic order": "antiferromagnetic", "net spin moment": 0.0, "spin moment of Cu": 0.42}, "volume_above_measured_percent": -4.8}], "meta-GGAs": [{"method": "LAK", "program": "VASP 6.6.1", "qualified_as": {"magnetic order": "undecided"}, "values": {"magnetic order": "ferromagnetic", "net spin moment": 1.0, "spin moment of Cu": 0.63}, "volume_above_measured_percent": -0.2}, {"method": "MS2", "program": "VASP 6.6.1", "qualified_as": {"magnetic order": "undecided"}, "values": {"magnetic order": "ferromagnetic", "net spin moment": 1.0, "spin moment of Cu": 0.63}, "volume_above_measured_percent": -0.2}, {"method": "revTPSS", "program": "VASP 6.6.1", "qualified_as": {"magnetic order": "undecided"}, "values": {"magnetic order": "ferromagnetic", "net spin moment": 1.0, "spin moment of Cu": 0.56}, "volume_above_measured_percent": 1.2}, {"method": "r²SCAN", "program": "our DFT code", "qualified_as": {"magnetic order": "undecided"}, "values": {"magnetic order": "ferromagnetic", "net spin moment": 1.0, "spin moment of Cu": 0.58}, "volume_above_measured_percent": -0.4, "vCPU_hours": 1.4, "longest_run": "Our DFT code, r²SCAN single point (56 atoms, 16 k-points, spin-polarised, light settings): 98 s on 16 vCPUs (AMD EPYC)"}, {"method": "r²SCAN", "program": "VASP 6.6.1", "qualified_as": {"magnetic order": "undecided"}, "values": {"magnetic order": "ferromagnetic", "net spin moment": 1.0, "spin moment of Cu": 0.58}, "volume_above_measured_percent": -0.4}, {"method": "r²SCAN+D3", "program": "our DFT code", "qualified_as": {"magnetic order": "undecided"}, "values": {"magnetic order": "ferromagnetic", "net spin moment": 1.0, "spin moment of Cu": 0.58}, "volume_above_measured_percent": -3.5, "vCPU_hours": 1.4, "longest_run": "Our DFT code, r²SCAN+D3 single point (56 atoms, 16 k-points, spin-polarised, light settings): 57 s on 16 vCPUs (Intel Xeon)"}, {"method": "r²SCAN+D4", "program": "our DFT code", "qualified_as": {"magnetic order": "undecided"}, "values": {"magnetic order": "ferromagnetic", "net spin moment": 1.0, "spin moment of Cu": 0.58}, "volume_above_measured_percent": -2.2, "vCPU_hours": 1.5, "longest_run": "Our DFT code, r²SCAN+D4 single point (56 atoms, 16 k-points, spin-polarised, light settings): 56 s on 16 vCPUs (Intel Xeon)"}, {"method": "r²SCAN+rVV10", "program": "our DFT code", "qualified_as": {"magnetic order": "undecided"}, "values": {"magnetic order": "ferromagnetic", "net spin moment": 1.0, "spin moment of Cu": 0.59}, "volume_above_measured_percent": -4.1, "vCPU_hours": 1.3, "longest_run": "Our DFT code, r²SCAN+rVV10 single point (28 atoms, 24 k-points, spin-polarised, light settings): 29 s on 16 vCPUs (AMD EPYC)"}], "functionals with a Hubbard U": [{"method": "r²SCAN+U+rVV10", "program": "our DFT code", "qualified_as": {"magnetic order": "undecided"}, "values": {"magnetic order": "ferromagnetic", "net spin moment": 1.0, "spin moment of Cu": 0.59}, "volume_above_measured_percent": -3.4, "vCPU_hours": 1.5, "longest_run": "Our DFT code, r²SCAN+U+rVV10 search for the lowest filling of the orbitals (14 atoms, 15 k-points, spin-polarised, light settings): 2.9 min on 4 vCPUs (AMD EPYC)"}], "hybrid functionals": [{"method": "B3LYP", "program": "our DFT code", "qualified_as": {"magnetic order": "undecided"}, "values": {"magnetic order": "ferromagnetic", "net spin moment": 1.0, "spin moment of Cu": 0.61}, "volume_above_measured_percent": 10.2, "vCPU_hours": 7.5, "longest_run": "Our DFT code, B3LYP single point (28 atoms, 12 k-points, spin-polarised): 5.5 min on 32 vCPUs (Intel Xeon)"}, {"method": "HSE06", "program": "our DFT code", "qualified_as": {"magnetic order": "undecided"}, "values": {"magnetic order": "ferromagnetic", "net spin moment": 1.0, "spin moment of Cu": 0.66}, "volume_above_measured_percent": 4.3, "vCPU_hours": 8.0, "longest_run": "Our DFT code, HSE06 single point (28 atoms, 12 k-points, spin-polarised): 6.3 min on 32 vCPUs (Intel Xeon)"}, {"method": "HSE06+D3", "program": "our DFT code", "qualified_as": {"magnetic order": "undecided"}, "values": {"magnetic order": "ferromagnetic", "net spin moment": 1.0, "spin moment of Cu": 0.66}, "volume_above_measured_percent": -4.2, "vCPU_hours": 7.4, "longest_run": "Our DFT code, HSE06+D3 single point (28 atoms, 18 k-points, spin-polarised): 5.2 min on 32 vCPUs (AMD EPYC)"}, {"method": "HSEsol", "program": "our DFT code", "qualified_as": {"magnetic order": "undecided"}, "values": {"magnetic order": "ferromagnetic", "net spin moment": 1.0, "spin moment of Cu": 0.64}, "volume_above_measured_percent": -2.7, "vCPU_hours": 16, "longest_run": "Our DFT code, HSEsol relaxation (28 atoms, 12 k-points, spin-polarised, 4 steps): 9.1 min on 32 vCPUs (AMD EPYC)"}, {"method": "PBE0", "program": "our DFT code", "qualified_as": {"magnetic order": "undecided"}, "values": {"magnetic order": "ferromagnetic", "net spin moment": 1.0, "spin moment of Cu": 0.66}, "volume_above_measured_percent": 4.0, "vCPU_hours": 5.8, "longest_run": "Our DFT code, PBE0 single point (28 atoms, 12 k-points, spin-polarised): 3.8 min on 32 vCPUs (AMD EPYC)"}, {"method": "r²SCAN0", "program": "our DFT code", "qualified_as": {"magnetic order": "undecided"}, "values": {"magnetic order": "ferromagnetic", "net spin moment": 1.0, "spin moment of Cu": 0.71}, "volume_above_measured_percent": -0.3, "vCPU_hours": 7.8, "longest_run": "Our DFT code, r²SCAN0 single point (28 atoms, 12 k-points, spin-polarised): 6.5 min on 32 vCPUs (AMD EPYC)"}, {"method": "r²SCANh", "program": "our DFT code", "qualified_as": {"magnetic order": "undecided"}, "values": {"magnetic order": "ferromagnetic", "net spin moment": 1.0, "spin moment of Cu": 0.63}, "volume_above_measured_percent": -0.2, "vCPU_hours": 5.5, "longest_run": "Our DFT code, r²SCANh single point (28 atoms, 12 k-points, spin-polarised): 2.8 min on 32 vCPUs (AMD EPYC)"}]}, "without_a_value": [{"methods": ["SCAN in VASP"], "why": "Our set-up doesn't run it."}, {"methods": ["OFR2 in VASP"], "why": "Our set-up doesn't run it."}]}